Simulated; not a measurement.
{"formula": "ScNiRuZn", "space_group": "Pmmm", "property": "electric field gradients and quadrupole couplings", "method": {"name": "r²SCAN", "program": "our DFT code", "known_error": "In our tests on 74 crystals, 83 quadrupole couplings of various elements lay typically 10% from the measured ones, and within 25% four times in five, though small ones can be far off."}, "notes": ["The gradients are for atoms at rest. Vzz is the tensor's principal value of largest size. A coupling is the size of eQVzz/h, for the isotope's tabulated quadrupole moment Q (Stone, IAEA, INDC(NDS)-0833, 2021).", "The gradient at Ni is less sure than the known error says. In our repeats of gradients over 0.3 × 10²¹ V/m² that passed our other checks, our DFT code's and VASP's sizes differed by over a quarter at 17 of 48 sites of Ni and 12 of 44 of Ir, against 4% of all others."], "caution": "Some of these results are doubtful; see the notes after them.", "structure": {"cell": {"a": 3.278, "b": 4.116, "c": 4.15}, "sites": [["Sc", "1a", 0, 0, 0], ["Ni", "1d", 0.5, 0, 0.5], ["Ru", "1f", 0.5, 0.5, 0], ["Zn", "1g", 0, 0.5, 0.5]], "relaxed_in": "r²SCAN", "starting_structure": "a calculated one from the Alexandria database"}, "values": {"sites": {"Sc": {"Vzz_1e21_V_per_m2": 1.86, "asymmetry": 0.69, "Vzz_axis": "along c", "isotope": "45Sc", "quadrupole_coupling_size_MHz": 9.87, "highest_NQR_line_MHz": 2.01}, "Ni": {"Vzz_1e21_V_per_m2": -3.18, "asymmetry": 0.55, "isotope": "61Ni", "quadrupole_coupling_size_MHz": 12.5, "highest_NQR_line_MHz": 6.55}, "Ru": {"Vzz_1e21_V_per_m2": 6.37, "asymmetry": 1.0, "isotope": "101Ru", "quadrupole_coupling_size_MHz": 70.8, "highest_NQR_line_MHz": 18.7}, "Zn": {"Vzz_1e21_V_per_m2": -3.11, "asymmetry": 0.86, "isotope": "67Zn", "quadrupole_coupling_size_MHz": 9.18, "highest_NQR_line_MHz": 2.49}}}, "ground_state": {"method": "r²SCAN", "program": "our DFT code", "energy_above_hull_meV_per_atom": 36, "magnetic_order": "none"}, "notes_on_the_results": {"notes": ["At Ni, Ru and Zn, a coarser mesh of k-points may change the gradient by up to a quarter, or by 0.04 × 10²¹ V/m² where it is small.", "Where the asymmetry is near 1, Vzz's sign and axis say little."]}, "run_times": {"this_property": ["Our DFT code, r²SCAN single point with electric field gradients, 2 runs (4 atoms): 17 s (6,664 k-points) and 26 s (17,328 k-points) on 16 vCPUs (AMD EPYC)."]}}